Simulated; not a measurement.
{"formula": "Ca2VO3(AsO4)", "space_group": "Cm", "property": "Bader charges", "method": {"name": "r²SCAN, with Bader's analysis of the density", "program": "our DFT code", "known_error": "In our tests on over 100 crystals, our DFT code's and VASP's mean charges of an element differed by 0.01 e in the median, and by about 0.3 e at most, in perchlorates, where our DFT code's match a calculation with all the electrons."}, "notes": ["Sites are numbered by element in the order of the structure's list, and are given only where an element's atoms differ by 0.05 e or more.", "A Bader charge is not an oxidation state: in a salt it's usually smaller, and in an alloy it also counts how the atoms share the space.", "Our own script averages the atoms' charges, and gives any maximum of the density on a bond between two like atoms of a non-metal or metalloid to those atoms.", "The remaining notes are on the crystal's structure and ground state.", "In our tests on thirteen oxides of pentavalent V, the gap in r²SCAN was from 13% narrower than the measured one to 30% wider, and more often wider."], "values": {"mean_charges_e": {"Ca": 1.65, "V": 2.3, "As": 2.87, "O": -1.21}, "charges_of_unlike_sites_e": {"O1": -1.12, "O2": -1.23, "O3": -1.3, "O4": -1.3, "O5": -1.12}, "mean_basin_volumes_Å3": {"Ca": 12.5, "V": 7.4, "As": 7.5, "O": 17.2}}, "structure": {"cell": {"a": 7.16, "b": 9.282, "c": 4.926, "beta": 101.98}, "sites": [["Ca", "4b", 0, 0.1941, 0], ["V", "2a", 0.281, 0, 0.5876], ["As", "2a", 0.731, 0, 0.408], ["O", "2a", 0.1169, 0, 0.2874], ["O", "2a", 0.5083, 0, 0.4936], ["O", "2a", 0.8846, 0, 0.713], ["O", "4b", 0.2392, 0.3496, 0.2229], ["O", "4b", 0.2633, 0.1491, 0.777]], "relaxed_in": "r²SCAN", "starting_structure": "a calculated one from the Open Quantum Materials Database"}, "ground_state": {"method": "r²SCAN", "program": "our DFT code", "energy_above_hull_meV_per_atom": 0, "magnetic_order": "none"}, "run_times": {"this_property": ["Our DFT code, r²SCAN single point with Bader charges (11 atoms, 256 k-points): 36 s on 4 vCPUs (AMD EPYC)."]}}